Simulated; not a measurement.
{"formula": "SnVO(PO4)", "space_group": "P-1", "property": "electric field gradients and quadrupole couplings", "method": {"name": "r²SCAN+U (U = 1 eV on V)", "program": "dft", "known_error": "In our tests on 74 crystals, none a known magnet or with a U, 83 quadrupole couplings lay typically 10% from the measured ones, but small ones can be far off, and in four salts with nearly degenerate d orbitals Fe's Mössbauer splittings were mostly 1.6 to 3 times too large."}, "notes": ["The gradients are for atoms at rest. Vzz is the tensor's principal value of largest size. A coupling is the size of eQVzz/h, for the isotope's tabulated quadrupole moment Q (Stone, IAEA, INDC(NDS)-0833, 2021). A site's number counts its element's sites in the structure's order.", "Spin–orbit coupling is left out, which can move the gradients at and beside Sn. In our tests it moved some heavy elements' by next to nothing, and Bi's in Bi₂Se₃ by over half.", "The gradients are those of the magnetic state, whose order, uneven filling of the orbitals or slight distortion can give a site a gradient or an asymmetry that the structure's symmetry forbids. Where it makes a site's atoms differ, the largest is given. An NQR line leaves out the hyperfine field of that order, which would split it.", "The remaining notes are on the crystal's structure and ground state.", "In our tests on oxides, the gap in r²SCAN with a U missed measured ones by 0.5 eV on average, and was about as often too wide as too narrow.", "r²SCAN+U can choose the wrong magnetic order, or give one to a crystal that really has none."], "caution": "Some of these results are doubtful; see the notes after them.", "values": {"sites": {"Sn": {"Vzz_1e21_V_per_m2": -28.5, "asymmetry": 0.43}, "V": {"Vzz_1e21_V_per_m2": -6.66, "asymmetry": 0.14, "Vzz_axis": "towards a neighbouring O", "isotope": "51V", "quadrupole_coupling_size_MHz": 8.37, "highest_NQR_line_MHz": 1.79}, "P": {"Vzz_1e21_V_per_m2": 0.51, "asymmetry": 0.67}, "O1": {"Vzz_1e21_V_per_m2": 9.48, "asymmetry": 0.54, "isotope": "17O", "quadrupole_coupling_size_MHz": 5.87, "highest_NQR_line_MHz": 1.67}, "O2": {"Vzz_1e21_V_per_m2": 9.53, "asymmetry": 0.55, "isotope": "17O", "quadrupole_coupling_size_MHz": 5.9, "highest_NQR_line_MHz": 1.68}, "O3": {"Vzz_1e21_V_per_m2": -1.38, "asymmetry": 0.85, "isotope": "17O", "quadrupole_coupling_size_MHz": 0.853, "highest_NQR_line_MHz": 0.231}, "O4": {"Vzz_1e21_V_per_m2": 9.1, "asymmetry": 0.37, "isotope": "17O", "quadrupole_coupling_size_MHz": 5.64, "highest_NQR_line_MHz": 1.65}, "O5": {"Vzz_1e21_V_per_m2": 9.38, "asymmetry": 0.46, "isotope": "17O", "quadrupole_coupling_size_MHz": 5.81, "highest_NQR_line_MHz": 1.68}}}, "structure": {"cell": {"a": 5.269, "b": 6.575, "c": 6.868, "alpha": 112.88, "beta": 107.64, "gamma": 95.55}, "sites": [["Sn", "2i", 0.099, 0.2779, 0.0305], ["V", "2i", 0.3414, 0.8649, 0.741], ["P", "2i", 0.3249, 0.3074, 0.6037], ["O", "2i", 0.0695, 0.2632, 0.3957], ["O", "2i", 0.2635, 0.1661, 0.7259], ["O", "2i", 0.2774, 1.0031, 0.0377], ["O", "2i", 0.4079, 0.5639, 0.771], ["O", "2i", 0.4353, 0.7575, 0.4695]], "relaxed_in": "r²SCAN+U (U = 1 eV on V)", "starting_structure": "a calculated one from the Materials Project"}, "ground_state": {"method": "r²SCAN+U", "program": "dft", "energy_above_hull_meV_per_atom": 0, "magnetic_order": "antiferromagnetic", "kind_of_order_is_decided_in_this_method": false}, "notes_on_the_results": {"notes": ["By Löwdin's projections, V's d orbitals hold 3.19 electrons, and dxy + dx²−y² − (dxz + dyz)/2 − dz² is −0.63, with z along the axis of Vzz. These counts move charge from anions to cations, so they compare only between sites with like neighbours, and to about 0.03 electron. A positive imbalance makes Vzz more positive, but uneven p orbitals, which aren't counted, often outweigh it.", "Where the asymmetry is near 1, Vzz's sign and axis say little.", "The remaining notes are on the crystal's structure and ground state.", "The magnetic order is undecided, since the lowest states are too close to rank with confidence.", "The gap depends on the order: in r²SCAN+U and on the same k-points, another state, with a net moment of 2.0 μB per formula unit, has a gap that is 0.32 eV narrower.", "The electrons with a U may settle in several states, and this is the lowest that a search found in this cell."]}, "run_times": {"this_property": ["r²SCAN+U single point with electric field gradients (16 atoms, 210 k-points, spin-polarised): 99 s on 16 vCPUs (Intel Xeon).", "r²SCAN+U single point (16 atoms, 210 k-points, spin-polarised): 49 s on 16 vCPUs (AMD EPYC).", "Together these used 39 vCPU-minutes."]}}